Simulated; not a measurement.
{"formula": "La2Fe5Co12", "space_group": "R-3m", "property": "magnetic ground state among collinear orders", "method": {"name": "r²SCAN", "program": "dft", "known_error": "On metals of V to Ni other than oxides and halides in our tests, it told rightly whether a magnet has a net moment or is an antiferromagnet in 82 of 96, made strong magnets' net moments 14% too large on average, and gave moments to 13 of 22 that have no magnetic order. Its competing phases and elements may have used any of our builds. Put on one zero, their energies agreed within 0.13 meV per atom in nine of ten, but about one magnetic run in fifty ended in another state."}, "notes": ["The moments are spins alone, and a site's is that within a sphere whose radius is about 0.4 of its atom's shortest bond.", "A label such as Fe1 counts that element's sites, in the structure's order.", "Moments that are too large can reverse the polarisation's sign, as they do in iron.", "r²SCAN puts the magnetic metals Cr, Fe and Co too low in energy beside many of their compounds, so one that has been made can seem unstable, most of all where that element is among its competing phases.", "In our tests r²SCAN made most magnetic metals' net moments too large, a few by over half. A weak moment can be several times too large, and even a large one may not be real."], "caution": "Some of these results are doubtful; see the notes after them.", "values": {"magnetic_order": "ferromagnetic", "kind_of_order_is_decided_in_this_method": true, "net_moment_μB_per_formula_unit": 32.88, "magnetisation_T": 1.49, "site_moments_μB": {"La": -0.32, "Fe1": 2.91, "Fe2": 2.77, "Co1": 1.89, "Co2": 1.9}, "spin_polarisation_at_fermi_level_percent": -63, "list_of_orders": [{"order": "parallel spins", "energy_meV_per_magnetic_atom": 0}, {"order": "spins opposed in none of the Fe1–Fe1 pairs at 2.34 Å, 1/6 of the Co1–Fe2 pairs at 2.41 Å, 1/6 of the Co2–Fe2 pairs at 2.43 Å and none of the Co2–Fe1 pairs at 2.60 Å", "energy_meV_per_magnetic_atom": 92}, {"order": "spins opposed in none of the Fe1–Fe1 pairs at 2.34 Å, none of the Co1–Fe2 pairs at 2.41 Å, none of the Co2–Fe2 pairs at 2.43 Å and all of the Co2–Fe1 pairs at 2.60 Å", "energy_meV_per_magnetic_atom": 120}, {"order": "spins opposed in all of the Fe1–Fe1 pairs at 2.34 Å, half of the Co1–Fe2 pairs at 2.41 Å, none of the Co2–Fe2 pairs at 2.43 Å and none of the Co2–Fe1 pairs at 2.60 Å", "energy_meV_per_magnetic_atom": 211}, {"order": "Co opposed to Fe (spins opposed in none of the Fe1–Fe1 pairs at 2.34 Å, all of the Co1–Fe2 pairs at 2.41 Å, all of the Co2–Fe2 pairs at 2.43 Å and all of the Co2–Fe1 pairs at 2.60 Å)", "energy_meV_per_magnetic_atom": 312}]}, "structure": {"cell": {"a": 8.488, "c": 12.371}, "sites": [["La", "6c", 0, 0, 0.3446], ["Fe", "6c", 0, 0, 0.0947], ["Fe", "9d", 0.5, 0, 0.5], ["Co", "18f", 0.2824, 0, 0], ["Co", "18h", 0.1638, 0.8362, 0.1738]], "relaxed_in": "r²SCAN", "starting_structure": "a calculated one from the Alexandria database"}, "ground_state": {"method": "r²SCAN", "program": "dft", "energy_above_hull_meV_per_atom": 126}, "notes_on_the_results": {"notes": ["By their coarse meshes of k-points, the list's energies can be several meV off.", "The polarisation is averaged over about 0.1 eV, and is negative since it favours the minority spin.", "The opposed moments on La are too small to count in the order's name, and over 0.5 μB they would make it ferrimagnetic.", "This is the lowest state found from 14 collinear starts. The list's distances and energies, per Fe or Co atom, are from rougher runs with fewer k-points, on the structure relaxed from parallel spins. With the two compared states relaxed and with the full k-points, the best other state lies 73 meV per Fe or Co atom higher. The list leaves out further states, from +231 up."]}}